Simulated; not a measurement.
{"material": "amorphous Ti₂Y₂O₇ on monolayer MoS₂", "family": "amorphous insulators on monolayer channels", "design": {"channel": "MoS2", "host": "Y", "guest": "Ti", "share": 0.5, "nitrogen": 0}, "what": "band alignment of amorphous Ti₂Y₂O₇ and monolayer MoS₂, as the mean of 16 stacks", "method": "A stack is periodic, with one perfect trigonal prismatic sheet of 12 formula units between the two faces of a film of the insulator. The film was melted and quenched alone by the learned potential PET-MAD, with every mass set to 25 u, and four hydrogens on each face, which extra anions balance (two H₂O in an oxide). Restraints kept it within 21 Å, the anions apart, and each hydrogen on an anion near its face. That potential, with D3's dispersion, laid the sheet on the film and set the stack's height. Then r²SCAN+rVV10 relaxed its atoms for up to about eight steps at Γ, and r²SCAN at one other k-point lined up the sheet and the film's middle by the potentials at their atoms. The insulator's edges are medians over 6 cells of the glass alone, which PET-MAD quenched and r²SCAN relaxed. They are from PBE0 with 1/ε∞ of exact exchange, in one snapshot of PET-MAD's zero-point and 300 K vibrations. The sheet is cut from the 2H crystal, as r²SCAN+rVV10 relaxes that. Its edges are the free sheet's in HSE06, each moved as spin–orbit coupling moves r²SCAN's. The code is our DFT code, but for the crystal, the spin–orbit shifts and the glass's ε∞, which are VASP's. The optical permittivity is from r²SCAN in VASP.", "check_against_measurements": {"summary": "This method failed its check, against 20 barriers for holes by photoemission on MoS₂ and WS₂ of one or more layers. A change of insulator was 1.31 eV off (root mean square), where 0.5 was allowed and predicting no change gives 1.28. The values were 1.0 eV off, and the worst, one each of TiO₂ and ZnO, 2.5 eV. Three changes of channel on silica were 0.95 eV off, against 0.57. Six conduction edges by internal photoemission were from 0.4 eV too low to 1.4 eV too high. These figures are from before hydrogen was tethered to the anions in the melt. The channel's gap, which the barrier for electrons subtracts, is unchecked, as are the density, the permittivity and the bonds.", "properties": {}}, "caveats": ["The barriers rest on the dipoles of the film's faces, which the potential and the assumed amount of hydrogen set, and the standard errors leave that out. The potential feels no long-range field, and nothing keeps a film unpolarised. So a stack's barriers are for the film's middle, between faces whose own can differ by 2 eV. An insulator that is grown on a sheet may meet it quite differently, and its screening of the sheet's gap isn't included.", "A stack has a gap if r²SCAN gives it over 0.3 eV at its one k-point. The others are averaged in, and the mean is unsound if they are the majority.", "By our own rule, a cell is partly crystallised if its cations' strongest Bragg peak is over half a perfect crystal's. Glassy ones have 0.15 to 0.4 of it, and some lie between.", "The hybrid's gaps of these glasses can miss those of real films by about 2 eV either way. Silica's is 9.9 eV against a measured 8.9 (Afanas'ev and Stesmans, 2000).", "The quick quench leaves defects in some films, such as molecules of water, or silicon with under four anions."], "against_photoemission": "This very pair wasn't compared. In the check's TiO₂ on monolayer MoS₂, the barrier for holes is within 0.1 eV of one group's measured value. In the check's TiO₂ on multilayer MoS₂, the barrier for holes is 2.49 eV above one group's measured value. Those two groups' measurements conflict by about 2.5 eV, once the calculated change with thickness is allowed for. This design may miss by another amount.", "percent_of_stacks_with_a_gap": 100.0, "channel_gap_ev": 2.088, "values": {"electron_barrier_ev": 2.047, "hole_barrier_ev": 1.086, "insulator_gap_ev": 5.221, "density_g_cm3": 4.333, "optical_permittivity": 4.188}, "standard_errors_of_sampling": {"electron_barrier_ev": 0.08, "hole_barrier_ev": 0.077, "insulator_gap_ev": 0.047, "density_g_cm3": 0.025, "optical_permittivity": 0.048}, "standard_deviation_between_stacks_ev": 0.27, "with_the_glass_edges_from": {"r2scan": {"electron_barrier_ev": 1.284, "hole_barrier_ev": 0.258}, "hse06": {"electron_barrier_ev": 1.809, "hole_barrier_ev": 0.935}, "dielectric_dependent_pbe0_at_rest": {"electron_barrier_ev": 2.141, "hole_barrier_ev": 1.249}}, "partly_crystallised_but_counted_with_the_rest": {"stacks": "0 of 16", "cells_of_the_glass": "0 of 6"}, "estimate_for_four_sheets": {"how": "No such stack was calculated. Four free sheets' edges are placed by the potentials at their outermost sheet's atoms, in the monolayer's line-up. They are from a 6×6 k-mesh, which can widen the gap by about 0.1 eV.", "electron_barrier_ev": 2.055, "hole_barrier_ev": 1.626, "channel_gap_ev": 1.541}, "definitions": "The barrier for holes is the channel's valence edge less the insulator's, and that for electrons is the insulator's conduction edge less the channel's. By our own rule, the glass's valence edge passes over one filled level for every 20 anions, which in oxides usually puts it 0.2 to 0.7 eV under the highest, and with nitrogen can put it further. Its conduction edge passes over up to as many empty levels that are spread over fewer than ten atoms.", "run_times": ["r²SCAN and HSE06 on the channel in our DFT code, 2 runs (3 to 12 atoms): 8 to 30 s each on 16 vCPUs (AMD EPYC, Intel Xeon).", "melt, quench and vibrations of the glass with PET-MAD, 6 runs (99 atoms): 2,020 to 2,360 s each on 4 vCPUs (AMD EPYC).", "r²SCAN relaxation of the glass in our DFT code, 6 runs (99 atoms): 101 to 805 s each on 16 vCPUs (AMD EPYC, Intel Xeon).", "levels of the glass in our DFT code, once with HSE06 and twice with dielectric-dependent PBE0, 6 runs (99 atoms): 215 to 1,195 s each on 16 vCPUs (AMD EPYC, Intel Xeon).", "melt and quench of the film with PET-MAD, 16 runs (122 atoms): 1,054 to 2,323 s each on 4 vCPUs (AMD EPYC, Intel Xeon).", "relaxation of the sheet on the film with PET-MAD and D3, 16 runs (158 atoms): 390 to 633 s each on 4 vCPUs (AMD EPYC, Intel Xeon).", "r²SCAN+rVV10 relaxation of the stack in our DFT code, 16 runs (158 atoms): 59 to 191 s each on 16 vCPUs (AMD EPYC, Intel Xeon)."]}